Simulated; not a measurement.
{"property": "migration barrier, by several methods", "host": "BN", "host_structure": "hexagonal", "defect": "interstitial Al", "charge": 1, "unpaired_electrons": 0, "definition": "The highest point of the lowest path that was found on which the guest can travel without end in at least one direction, counted from the defect's lowest form (a form is a relaxed local minimum), at a fixed charge and spin. As for diffusion in equilibrium, the path needn't pass through that form, though a guest that starts there has to get out of it first. The guest may take a host atom's site while that atom stays beside it (within 3.3 Å for the lowest form, unless the path has a lower one, and about 4.7 Å on the way, or 0.3 Å more in the larger cell). It leaves out the energy to form the defect, and any trapping at others. That path is r²SCAN's, for travel within the (0 0 1) plane. A rough first look in r²SCAN tried the charges +3 and +1. This one was taken as the lowest of those over part of the gap. It needn't be the stable one at a given Fermi level.", "in_every_method": "The structures are r²SCAN's, in fixed supercells on the host's measured lattice (Wyckoff, Crystal Structures, volume 1, 1963), and the other methods' values are at those. A method shares the doubts of those that it builds on. There is no zero-point, thermal or spin–orbit term, and the two functionals have no added dispersion term. The values are for supercells with no spin polarisation, and a state with opposite moments on two parts of the defect can be lower. A charged cell has a uniform background, and no correction, which would nearly cancel in a barrier.", "check_against_measurements": "Only the two functionals were set against measurements of anything like this defect. The search can miss a lower form or path, which no later method would mend, and a measured barrier can include trapping or be along a harder direction.", "methods": [{"method": "r²SCAN", "program": "dft", "how": "Plane-wave PAW DFT, on the host's measured lattice (Wyckoff, Crystal Structures, volume 1, 1963), with the supercell fixed and all atoms free, but for one far atom in each layer, whose two coordinates along the layer were fixed to keep the layers in register. Forms were relaxed from many starts and joined by climbing-image elastic bands, in r²SCAN at 420 eV, in 128 sites with one mean-value k-point. The search then went on from its low forms and hops in 432 sites with the Γ point. In all it took 49 relaxations and 38 bands in r²SCAN. r²SCAN's barrier is from single points on the deciding structures, at 520 eV with one mean-value k-point. Those runs were made earlier, and aren't among the times below.", "known_error": "It missed 10 loosely measured barriers of interstitials, most in nitrides, by 0.43 eV on average (at worst 1.15 too low).", "barrier_eV": 0.17}, {"method": "HSE06", "program": "dft", "how": "r²SCAN's value, plus the change from r²SCAN to HSE06 in self-consistent single points, in 128 sites at 520 eV with one mean-value k-point.", "known_error": "With its own structures it did about as well as r²SCAN on those.", "barrier_eV": 0.2}, {"method": "RPA+ on r²SCAN's orbitals", "program": "dft", "how": "r²SCAN's value, plus the change from r²SCAN to exact exchange with random-phase correlation and a local short-range correction, evaluated once on r²SCAN's orbitals. That is for the whole cell of 128 sites at 500 eV, without the cores' correlation, at the one k-point (½, ½, 0).", "known_error": "It wasn't checked on this sort of defect, and was no nearer than r²SCAN to other guests' measured barriers. Another k-point moved its change by up to 0.24 eV in a test with a small gap, and by 0.03 or less in four others.", "barrier_eV": 0.1, "each_run_with_its_scf": ["17.9 minutes on 32 vCPUs, with 20 GiB", "16.3 minutes on 32 vCPUs, with 20 GiB"]}, {"method": "RPA+ on HSE06's orbitals", "program": "dft", "how": "HSE06's value, plus the change from HSE06 to exact exchange with random-phase correlation and a local short-range correction, evaluated once on HSE06's orbitals. That is for the whole cell of 128 sites at 500 eV, without the cores' correlation, at the one k-point (½, ½, 0).", "known_error": "It wasn't checked on this sort of defect, and was no nearer than r²SCAN to other guests' measured barriers. Other k-points moved its change by up to 0.05 eV in five hops in Si and Ge.", "barrier_eV": 0.11, "each_run_with_its_scf": ["17.3 minutes on 32 vCPUs, with 24 GiB", "15.0 minutes on 32 vCPUs, with 24 GiB"]}, {"method": "CCSD(T) embedded in RPA+", "program": "dft", "how": "The value in RPA+ on HSE06's orbitals, plus the change when coupled cluster with singles, doubles and perturbative triples replaces it for 50 electrons on and around 1 Al, 6 N and 6 B, in the same cell and at the same k-point. It keeps about 8 to 11 virtual natural orbitals for each occupied one, with an MP2 correction for more. The rest of the crystal stays in RPA+.", "known_error": "It wasn't checked on this sort of defect, and was no nearer than r²SCAN to other guests' measured barriers. A larger region or more virtual orbitals moved it by up to 0.03 eV in five simple closed-shell hops.", "barrier_eV": 0.14, "each_run_with_its_scf_and_rpa": ["37.3 minutes on 32 vCPUs, with 31 GiB", "40.9 minutes on 32 vCPUs, with 31 GiB"]}], "warnings_in_those_runs": {"correlation_precision": "With these settings, the correlated method runs partly below double precision."}, "structures": {"about": "r²SCAN's places in the smaller cell, in Å, of the atoms near the change, at the minimum and then at the saddle, where like atoms are paired by nearness. The saddle needn't lie beside the minimum, so the arrows needn't show a single hop, and an atom's periodic image may be nearer to the guest than the place that is shown. A star marks CCSD(T)'s region.", "unit_cell_ang": [[2.504, 0.0, 0.0], [-1.252, 2.169, 0.0], [0.0, 0.0, 6.661]], "supercell_ang": [[10.016, 0.0, 0.0], [-5.008, 8.674, 0.0], [0.0, 0.0, 13.322]], "atoms": ["Al* 0.00 0.00 0.00 → -0.62 -1.07 0.00", "N* -1.25 -0.72 2.15 → -1.25 -0.71 2.28", "N* 0.01 -1.44 -2.15 → 0.02 -1.44 -2.27", "B* -1.26 -0.72 -2.16 → -1.26 -0.70 -2.29", "B* 0.01 -1.46 2.16 → 0.03 -1.44 2.29", "N* 1.27 -0.72 2.14 → 1.26 -0.71 2.11", "N* 0.01 1.46 2.14 → 0.01 1.45 1.99", "N* -1.25 0.74 -2.15 → -1.24 0.73 -2.11", "N* 1.27 0.74 -2.15 → 1.26 0.73 -1.98", "B* -1.26 0.74 2.15 → -1.25 0.75 2.11", "B* 1.28 0.74 2.15 → 1.26 0.74 2.00", "B* 1.28 -0.72 -2.16 → 1.28 -0.71 -2.10", "B* 0.01 1.48 -2.16 → 0.02 1.46 -2.00", "N -2.50 -1.44 -1.98 → -2.49 -1.43 -2.11", "B -2.51 -1.44 1.97 → -2.51 -1.44 2.11", "N 0.01 -2.88 1.97 → 0.01 -2.88 2.12", "B 0.01 -2.89 -1.97 → 0.02 -2.90 -2.10", "N -2.49 -2.88 1.87 → -2.50 -2.88 1.99", "N -1.24 -3.60 -1.87 → -1.24 -3.60 -1.98", "B -2.49 -2.88 -1.89 → -2.50 -2.89 -2.00", "B -1.24 -3.61 1.88 → -1.25 -3.61 2.00"]}, "run_times": ["r²SCAN single point, in the DFT code, 2 runs (129 atoms): 11 to 12 s each on 16 vCPUs (AMD EPYC).", "HSE06 single point, in the DFT code, 2 runs (129 atoms): 38 s each on 16 vCPUs (AMD EPYC).", "RPA+ single point on r²SCAN's orbitals, in the DFT code, 2 runs (129 atoms): 980 to 1,077 s each on 32 vCPUs (AMD EPYC).", "RPA+ single point on HSE06's orbitals, in the DFT code, 2 runs (129 atoms): 900 to 1,041 s each on 32 vCPUs (AMD EPYC).", "CCSD(T) within RPA+ single point on HSE06's orbitals, in the DFT code, 2 runs (129 atoms): 2,242 to 2,457 s each on 32 vCPUs (AMD EPYC)."]}